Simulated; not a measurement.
{"formula": "Zr2V2SnSi", "space_group": "P4mm", "property": "orbital make-up of the electronic states", "method": {"name": "r²SCAN, with Löwdin's projections of the states", "program": "our DFT code", "known_error": "In our tests on 61 crystals, our DFT code and VASP agreed within 0.05 eV on a centre and 1 point on a share nine times in ten, but another choice of orbitals often changes a share by 10 to 60% of itself, and typically moves a centre by 0.1 eV, or by 0.3 for an early metal's d and 0.7 for a metal's p."}, "notes": ["Our DFT code projects the states on free atoms' orbitals, made orthogonal by Löwdin's method, and our own script averages over energy, so counts and shares are approximate.", "A shell's centre is the mean energy of the middle 80% of its filled states, over all its element's atoms, and its marks are the means around their 10% and 90% points. Its count includes its share of the bonds, so a formally empty shell has one too.", "Energies are from the Fermi level, and states are counted down to −17 eV. A shell may have gaps between its marks, so its centre is a mean and needn't be a level. Weight in a distant band can pull a mark far out, and the centre too.", "Densities of states are of both spins, and are converged to about 5%, except beside narrow peaks and in dips. Those at the Fermi level are averaged over about 0.1 eV, so beside a steep edge they take in its tail.", "The rest of the states lies in shells that aren't named, such as most elements' outer s, or in no orbital, as between the atoms. Most metals' empty p shells aren't projected on, so their neighbours' counts and shares take in part of that weight.", "These states are calculated without spin–orbit coupling, which would split Sn 5p."], "caution": "The crystal's structure or ground state is in some doubt; see the notes after the results.", "values": {"filled_shells": {"Zr 4d": {"electrons_per_atom": 3.2, "centre_eV": -1.77, "lower_mark_eV": -5.2, "upper_mark_eV": -0.5}, "V 3d": {"electrons_per_atom": 3.9, "centre_eV": -1.52, "lower_mark_eV": -3.4, "upper_mark_eV": -0.5}, "Sn 5s": {"electrons_per_atom": 1.3, "centre_eV": -8.14, "lower_mark_eV": -9.2, "upper_mark_eV": -5.7}, "Sn 5p": {"electrons_per_atom": 3.1, "centre_eV": -2.84, "lower_mark_eV": -4.6, "upper_mark_eV": -1.1}, "Si 3p": {"electrons_per_atom": 3.1, "centre_eV": -2.94, "lower_mark_eV": -4.5, "upper_mark_eV": -1.4}}, "states_at_the_fermi_level_per_eV_per_atom": 0.45, "mean_states_per_eV_per_atom_in_ranges_from_the_fermi_level": {"−1.5 to 0 eV": 1.08, "−0.3 to 0 eV": 0.53, "0 to 0.3 eV": 0.41, "0 to 1.5 eV": 0.69}, "shares_at_the_fermi_level_percent": {"V 3d": 49, "Zr 4d": 39, "Sn 5p": 4, "Si 3p": 3, "the rest": 5}, "states_at_the_fermi_level_per_eV_per_atom_of_its_element": {"Zr 4d": 0.53, "V 3d": 0.65, "Sn 5s": 0.005, "Sn 5p": 0.12, "Si 3p": 0.078}}, "structure": {"cell": {"a": 3.793, "c": 7.563}, "sites": [["Zr", "1a", 0, 0, 0], ["Zr", "1b", 0.5, 0.5, 0.2665], ["V", "2c", 0.5, 0, 0.6657], ["Sn", "1a", 0, 0, 0.4015], ["Si", "1b", 0.5, 0.5, 0.898]], "relaxed_in": "r²SCAN", "starting_structure": "a calculated one from the Open Quantum Materials Database"}, "ground_state": {"method": "r²SCAN", "program": "our DFT code", "energy_above_hull_meV_per_atom": 70, "magnetic_order": "antiferromagnetic"}, "notes_on_the_results": {"notes": ["Within 1.5 eV of the Fermi level the density of states, per eV and atom and averaged over about 0.1 eV, is highest (1.77) at −1.30 eV. It stays above half of that from −1.53 to −0.58 eV, which reaches beyond those 1.5 eV. Within 1.5 eV of the Fermi level it is lowest (0.39) at +0.15 eV.", "The remaining notes are on the crystal's structure and ground state.", "Only some starts reach its moments, and DFT often gives such a metal moments that the real one lacks, so this one's may not be real."]}, "run_times": {"this_property": ["Our DFT code, r²SCAN single point with density of states (12 atoms, 243 k-points, 1,445-point k-mesh for the density of states, spin-polarised): 35 s on 16 vCPUs (AMD EPYC)."]}}